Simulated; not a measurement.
{"formula": "Ti6Ga2As", "space_group": "P-62m", "property": "relaxed structure and formation energy", "method": {"name": "r²SCAN", "program": "dft", "known_error": "On alloys and other crystals with few anions or none in our tests, it missed measured formation enthalpies by 0.05 eV per atom and volumes by 1.5% on average. Its competing phases and elements may have used any of our builds. Put on one zero, their energies agreed within 0.13 meV per atom in nine of ten, but about one magnetic run in fifty ended in another state."}, "notes": ["A learned potential took the relaxation's first steps, and DFT finished it. No distortion of lower symmetry was looked for, except any that an order of spins or orbitals brings, so the crystal may be unstable against one.", "The hull is built from a list of measured and predicted phases of these elements, in the same method. Most of those were relaxed by a learned potential and then loosely by DFT, which in a few left the potential's cell as it was.", "In our tests the cohesive energies of 22 transition metals missed by 0.4 eV per atom on average, and a compound carries its elements' errors in proportion.", "The states at the Fermi level are averaged over about 0.1 eV.", "A label such as Ti1 counts that element's sites, in the structure's order.", "Our list of phases has no other structure of this formula, so none was compared."], "structure": {"cell": {"a": 7.011, "c": 3.45}, "sites": [["Ti", "3f", 0.2642, 0, 0], ["Ti", "3g", 0.6038, 0, 0.5], ["Ga", "2c", "1/3", "2/3", 0], ["As", "1b", 0, 0, 0.5]], "relaxed_in": "r²SCAN", "before_relaxation": {"source": "a calculated one from the Alexandria database", "space_group": "P-62m", "cell": {"a": 7.055, "c": 3.448}, "sites": [["Ti", "3f", 0.2651, 0, 0], ["Ti", "3g", 0.6049, 0, 0.5], ["Ga", "2c", "1/3", "2/3", 0], ["As", "1b", 0, 0, 0.5]]}}, "values": {"formation_energy_eV_per_atom": -0.617, "energy_above_hull_meV_per_atom": 7, "cohesive_energy_eV_per_atom": 4.69, "band_gap_eV": 0.0, "states_at_fermi_level_per_eV_per_atom": 0.76, "unenhanced_sommerfeld_coefficient_mJ_per_K2_per_mol_of_atoms": 1.79, "density_g_per_cm3": 5.67, "volume_Å3_per_atom": 16.32, "magnetic_order": "none", "dimensions_of_bonding": 3, "is_polar": false, "nearest_neighbours_Å": {"Ti–As": 2.53, "Ti–Ga": 2.61}, "neighbours": {"Ti1": "2 As at 2.53 Å, 2 Ga at 2.61 Å and 10 Ti at 2.94 to 3.45 Å", "Ti2": "4 Ga at 2.76 Å, 1 As at 2.78 Å and 8 Ti (2 at 2.94, 4 at 3.00 and 2 at 3.45 Å)", "Ga": "9 Ti (3 at 2.61 and 6 at 2.76 Å)", "As": "9 Ti (6 at 2.53 and 3 at 2.78 Å) [AsTi₉ tricapped trigonal prism]"}, "shortest_distances_of_other_pairs_Å": {"Ga–Ga": 3.45}, "lowest_mixture_of_other_formulas": [{"formula": "Ti5Ga3", "space_group": "I4/mcm", "share_of_atoms": 0.593, "formation_energy_eV_per_atom": -0.507, "structure_is_from": "the Materials Project"}, {"formula": "Ti3As", "space_group": "P4_2/n", "share_of_atoms": 0.296, "formation_energy_eV_per_atom": -0.739, "structure_is_from": "the Materials Project"}, {"formula": "Ti2As", "space_group": "Pnma", "share_of_atoms": 0.111, "formation_energy_eV_per_atom": -0.938, "structure_is_from": "OQMD"}], "energy_above_that_mixture_meV_per_atom": 7}, "notes_on_the_results": {"notes": ["The formation energy is relative to ω-Ti (lower in r²SCAN than its usual form), α-Ga and black As (not its usual form).", "The relaxed crystal is itself among the listed phases, one from Alexandria.", "No lower state came from starting with parallel or opposed spins."]}, "run_times": {"relaxation_and_ground_state": ["The learned potential PET-MAD, first guess at the structure, which DFT may not use (9 atoms): 12 s on 4 vCPUs (AMD EPYC).", "r²SCAN single point, 10 runs (9 atoms): from 9 s (250 k-points, light settings) to 27 s (250 k-points, spin-polarised, light settings) on 4 vCPUs (AMD EPYC), summing to 2.8 min.", "r²SCAN single point, 2 runs (18 atoms, spin-polarised, light settings): 12 s (5×5×5 k-mesh) and 34 s (180 k-points) on 16 vCPUs.", "r²SCAN relaxation (9 atoms, 297 k-points, 6 steps): 20 s on 4 vCPUs (AMD EPYC).", "r²SCAN single point with band energies (9 atoms, 432 k-points, bands at 158 k-points): 11 s on 16 vCPUs (AMD EPYC).", "Together these used 28 vCPU-minutes."]}}